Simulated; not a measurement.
{"formula": "BaYbZn2Sn2", "space_group": "P-3m1", "property": "relaxed structure and formation energy", "method": {"name": "r²SCAN", "program": "dft", "known_error": "On alloys and other crystals with few anions or none in our tests, it missed measured formation enthalpies by 0.05 eV per atom and volumes by 1.5% on average. Its competing phases and elements may have used any of our builds. Put on one zero, their energies agreed within 0.13 meV per atom in nine of ten, but about one magnetic run in fifty ended in another state."}, "notes": ["The hull is built from a list of measured and predicted phases of these elements, in the same method. Most of those were relaxed by a learned potential and then loosely by DFT, which in a few left the potential's cell as it was.", "The states at the Fermi level are averaged over about 0.1 eV.", "The formation energy is relative to bcc Ba, fcc Yb, hcp Zn and grey Sn.", "Our list of phases has no other structure of this formula, so none was compared.", "r²SCAN binds trivalent Yb too weakly, by about 0.6 eV for each Yb atom beyond its usual error, and divalent YbCl₂ by 0.4, in our tests against measurement. It also puts Yb's filled 4f levels too high, which narrows the gap of a compound of divalent Yb or closes it. r²SCAN puts grey tin, the reference for Sn, about 0.1 eV per atom too far below white tin, the metal (against the real difference in Mehl et al., arXiv:2010.07168). So a metal's formation energy can be about 0.1 eV too high for each Sn atom, as our fit to measured intermetallics also finds, with a wide scatter. That changes its energy above the hull only where elemental Sn is a competing phase."], "values": {"formation_energy_eV_per_atom": -0.621, "energy_above_hull_meV_per_atom": 2, "cohesive_energy_eV_per_atom": 2.87, "band_gap_eV": 0.0, "states_at_fermi_level_per_eV_per_atom": 0.32, "unenhanced_sommerfeld_coefficient_mJ_per_K2_per_mol_of_atoms": 0.76, "density_g_per_cm3": 6.96, "volume_Å3_per_atom": 26.99, "magnetic_order": "none", "formation_energy_with_spin_orbit_eV_per_atom": -0.622, "band_gap_with_spin_orbit_eV": 0.0, "states_at_fermi_level_with_spin_orbit_per_eV_per_atom": null, "dimensions_of_bonding": 3, "is_polar": false, "nearest_neighbours_Å": {"Zn–Sn": 2.73, "Yb–Zn": 3.06, "Ba–Sn": 3.61}, "neighbours": {"Ba": "6 Sn at 3.61 Å and 6 Zn at 3.91 Å", "Yb": "6 Zn at 3.06 Å and 6 Sn at 3.29 Å", "Zn": "4 Sn (3 at 2.73 and 1 at 3.36 Å), 3 Yb at 3.06 Å and 3 Ba at 3.91 Å", "Sn": "4 Zn (3 at 2.73 and 1 at 3.36 Å), 3 Yb at 3.29 Å and 3 Ba at 3.61 Å"}, "shortest_distances_of_other_pairs_Å": {"Zn–Zn": 3.98}, "lowest_mixture_of_other_formulas": [{"formula": "BaZnSn", "space_group": "P6_3/mmc", "share_of_atoms": 0.5, "formation_energy_eV_per_atom": -0.636, "structure_is_from": "the Materials Project"}, {"formula": "YbZnSn", "space_group": "P6_3mc", "share_of_atoms": 0.5, "formation_energy_eV_per_atom": -0.61, "structure_is_from": "the Materials Project"}], "energy_above_that_mixture_meV_per_atom": 2}, "structure": {"cell": {"a": 4.662, "c": 8.603}, "sites": [["Ba", "1a", 0, 0, 0], ["Yb", "1b", 0, 0, 0.5], ["Zn", "2d", "1/3", "2/3", 0.3296], ["Sn", "2d", "1/3", "2/3", 0.7203]], "relaxed_in": "r²SCAN", "before_relaxation": {"source": "a calculated one from the Open Quantum Materials Database", "space_group": "P-3m1", "cell": {"a": 4.731, "c": 8.425}, "sites": [["Ba", "1a", 0, 0, 0], ["Yb", "1b", 0, 0, 0.5], ["Zn", "2d", "1/3", "2/3", 0.3331], ["Sn", "2d", "1/3", "2/3", 0.7181]]}}, "notes_on_the_results": {"notes": ["DFT reaches this structure both by itself and after a learned potential has taken the relaxation's first steps. No distortion of lower symmetry was looked for, except any that an order of spins or orbitals brings, so the crystal may be unstable against one.", "The values with spin–orbit coupling rest on a further run, with no atom moved. All the others leave it out. The states vary steeply with energy near the Fermi level, so their average can be far from the density at that level itself.", "The relaxed crystal is itself among the listed phases, one from OQMD.", "No lower state came from starting with parallel or opposed spins."]}, "run_times": {"relaxation_and_ground_state": ["The learned potential PET-MAD, first guess at the structure, which DFT may not use (6 atoms): 16 s on 4 vCPUs (AMD EPYC).", "r²SCAN single point, 9 runs: from 13 s (6 atoms, 75 k-points, spin-polarised) to 29 s (12 atoms, 128 k-points, spin-polarised, light settings) on 4 vCPUs (Intel Xeon), summing to 2.8 min.", "r²SCAN single point, 2 runs (12 atoms, 128 k-points, spin-polarised, light settings): 18 to 29 s each on 16 vCPUs.", "r²SCAN relaxation, 3 runs (6 atoms): from 11 s (144 k-points, 3 steps) to 26 s (288 k-points, 5 steps) on 4 vCPUs (Intel Xeon), summing to 59 s.", "r²SCAN single point with band energies (6 atoms, 375 k-points, bands at 161 k-points): 47 s on 4 vCPUs (Intel Xeon).", "r²SCAN single point with density of states (6 atoms, 196 k-points, 1,568-point k-mesh for the density of states): 19 s on 4 vCPUs (Intel Xeon).", "r²SCAN+SOC single point with density of states (6 atoms, 196 k-points, 1,568-point k-mesh for the density of states): 13 s on 16 vCPUs (AMD EPYC).", "Together these used 37 vCPU-minutes."]}}